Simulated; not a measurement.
{"formula": "CaSnSiO5", "space_group": "C2/c", "property": "electric field gradients and quadrupole couplings", "method": {"name": "r²SCAN", "program": "dft", "known_error": "In our tests on 74 crystals, 83 quadrupole couplings of various elements lay typically 10% from the measured ones, and within 25% four times in five, though small ones can be far off."}, "notes": ["The gradients are for atoms at rest. Vzz is the tensor's principal value of largest size. A coupling is the size of eQVzz/h, for the isotope's tabulated quadrupole moment Q (Stone, IAEA, INDC(NDS)-0833, 2021). A site's number counts its element's sites in the structure's order.", "Spin–orbit coupling is left out, which can move the gradients at and beside Sn. In our tests it moved some heavy elements' by next to nothing, and Bi's in Bi₂Se₃ by over half.", "The remaining notes are on the crystal's structure and ground state.", "The gap in r²SCAN is typically 20 to 30% too narrow, by our tests."], "values": {"sites": {"Ca": {"Vzz_1e21_V_per_m2": 6.34, "asymmetry": 0.78, "isotope": "43Ca", "quadrupole_coupling_size_MHz": 6.25, "highest_NQR_line_MHz": 1.25}, "Sn": {"Vzz_1e21_V_per_m2": -18.3, "asymmetry": 0.12}, "Si": {"Vzz_1e21_V_per_m2": -0.95, "asymmetry": 0.57}, "O1": {"Vzz_1e21_V_per_m2": 9.67, "asymmetry": 0.67, "Vzz_axis": "along c", "isotope": "17O", "quadrupole_coupling_size_MHz": 5.98, "highest_NQR_line_MHz": 1.67}, "O2": {"Vzz_1e21_V_per_m2": 6.41, "asymmetry": 0.34, "Vzz_axis": "at 24° to its shortest bond (to Si)", "isotope": "17O", "quadrupole_coupling_size_MHz": 3.97, "highest_NQR_line_MHz": 1.16}, "O3": {"Vzz_1e21_V_per_m2": 7.1, "asymmetry": 0.28, "Vzz_axis": "at 19° to its shortest bond (to Si)", "isotope": "17O", "quadrupole_coupling_size_MHz": 4.39, "highest_NQR_line_MHz": 1.3}}}, "structure": {"cell": {"a": 6.696, "b": 8.902, "c": 7.172, "beta": 113.48}, "sites": [["Ca", "4e", 0, 0.3369, 0.25], ["Sn", "4a", 0, 0, 0], ["Si", "4e", 0, 0.6812, 0.25], ["O", "4e", 0, 0.0876, 0.25], ["O", "8f", 0.1092, 0.2131, 0.628], ["O", "8f", 0.1752, 0.4333, 0.9124]], "relaxed_in": "r²SCAN", "starting_structure": "a measured one from the Crystallography Open Database"}, "ground_state": {"method": "r²SCAN", "program": "dft", "energy_above_hull_meV_per_atom": 0, "magnetic_order": "none"}, "notes_on_the_results": {"notes": ["By Löwdin's projections, O1's p orbital along the axis of Vzz holds 1.54 electrons, and the two across it 1.79 each on average; O2's p orbital along the axis of Vzz holds 1.60 electrons, and the two across it 1.77 each on average; O3's p orbital along the axis of Vzz holds 1.59 electrons, and the two across it 1.78 each on average. These counts move charge from anions to cations, so they compare only between sites with like neighbours, and to about 0.03 electron. They can explain a change of tens of percent in a gradient, but no smaller one."]}, "run_times": {"this_property": ["r²SCAN single point with electric field gradients (16 atoms, 245 k-points): 10 s on 16 vCPUs (Intel Xeon).", "r²SCAN single point (16 atoms, 245 k-points): 8 s on 16 vCPUs (AMD EPYC).", "Together these used 4.8 vCPU-minutes."]}}